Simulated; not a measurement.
{"material": "amorphous SiO₂/largely crystalline HfO₂ with an oxide layer of 50% Ca and 50% La", "family": "dipole layers between amorphous silica and largely crystalline hafnia", "design": {"dopant": "Ca", "codopant": "La", "share": 50}, "added_cations_1e14_per_cm2": {"Ca": 3.63, "La": 3.63}, "method": "Learned potentials made this structure. NEP89 quenched the two films, and PET-MAD relaxed them, and then, with every mass set to 25 u, melted the middle of the stack at 5000 K, held it at 3200 K for 4.5 ps, cooled it to 1400 K in 9 ps and then to 100 K, and relaxed it. r²SCAN at 500 eV (PAW, Γ point, dipole correction) then relaxed it for up to 12 steps, towards 0.12 eV/Å. Atoms tagged 0 stayed where the potentials put them, and those tagged 2 moved as one body. The undoped stacks' and crystalline oxides' values were calculated beforehand in the DFT code, with the same PAW files. A threshold shift is the vacuum step of a blank, which is the same stack with a layer of HfO₂, less this stack's.", "check_against_measurements": "This method missed its check: for six elements, differences between mean shifts were 0.32 V off, where 0.25 was allowed and predicting no change gives 0.44. That supports a large change's direction, and not its size. The other quantities are unchecked. No measured shift was compared for Ca.", "limits": "There is no silicon channel, gate metal or fixed charge, and the layer was put at the interface by hand. The potentials have no explicit long-range electrostatics. PET-MAD's energies favour large dipoles more than r²SCAN's do, so it probably exaggerates differences between layers. The slab's free faces can set its gap. The melt's height is fixed by an assumed volume for each oxide, which the added thickness mostly repeats.", "note": "This is one small glass. Its step scatters from glass to glass by 0.6 to 1.2 V, depending on the layer, so only the mean of many is a prediction. A state's shares are as the DFT code divides it among the atoms, and another division would give other shares.", "zero_of_the_shifts": "The blank only adds HfO₂ to HfO₂, which should shift nothing, yet its vacuum step lies 0.26 ± 0.05 V from that of the stack with no layer, for an unknown cause. So the zero of these shifts is unsure by about that much, and those from the blank were mostly more negative than the measured ones.", "threshold_shift_of_all_cells_V": {"mean": -0.722, "standard_error": 0.076, "cells": 127, "mean_from_the_stack_with_no_layer": -0.454}, "r2SCAN": {"vacuum_step_hafnia_less_silica_eV": 0.566, "slab_gap_eV": 3.501, "highest_filled_state_shares": {"O": 0.95, "Si": 0.0, "Hf": 0.05, "Ca": 0.0, "La": 0.0}, "lowest_empty_state_shares": {"O": 0.65, "Si": 0.32, "Hf": 0.0, "Ca": 0.01, "La": 0.02}, "threshold_shift_V": -2.193, "largest_force_left_eV_per_angstrom": 0.094, "dopants": {"Ca": {"effective_coordination_number": 5.29, "oxygen_bond_angstrom": 2.372, "share_of_its_oxygens_on_Si": 0.68, "share_of_its_oxygens_on_Hf": 0.59}, "La": {"effective_coordination_number": 5.3, "oxygen_bond_angstrom": 2.419, "share_of_its_oxygens_on_Si": 0.54, "share_of_its_oxygens_on_Hf": 0.67}}, "Si_O_Si_bridges": 39, "oxygens_on_one_Si": 18, "O_O_bonds": 0}, "structure_from_the_learned_potentials": {"cell_angstrom": [10.5, 10.5, 29.0], "elements": "O O O Si O Si Si Si O O O O O O Si O Si Si O O O O O O Si O Si O O Si Si Si O Si O O O Si Si O O O O O O O O Si O O O Si O Si O O O O O O Si O Si O Si O Si O Si O Si O O O O O O O Hf O O O O O O Hf Hf Hf O Hf O Hf O O Hf O O O O O O O O O O Hf O O Hf O O O O Hf O Hf Hf O O O O Hf O Hf O O Hf O O O Hf Hf O O Hf Hf Hf Hf O Hf Hf O O Hf Ca La La O O O La O Ca O O La Ca O O O O Ca", "tags": "101000111111111001111000110001010101111100111011101011100000001001110000112112112122122211111222121211211222112211112222212112211111212222212221111111111111111111", "positions_angstrom": [[3.236, 9.702, 17.031], [4.009, 0.845, 5.742], [9.802, 7.647, 12.633], [4.506, 9.771, 5.857], [3.148, 3.468, 6.209], [2.521, 4.906, 6.805], [4.486, 6.162, 9.046], [9.166, 2.966, 9.266], [5.406, 9.501, 12.5], [1.238, 5.617, 10.742], [9.068, 5.918, 10.793], [7.535, 0.291, 11.666], [7.855, 4.184, 15.934], [8.92, 10.354, 14.507], [3.155, 3.566, 15.519], [4.399, 2.02, 8.102], [7.486, 9.611, 6.048], [4.032, 2.055, 9.71], [0.751, 2.364, 18.041], [3.096, 0.878, 10.22], [9.76, 1.422, 12.473], [7.993, 0.663, 5.907], [10.472, 0.589, 6.291], [8.596, 8.468, 5.634], [8.197, 1.758, 11.901], [3.436, 0.573, 12.934], [9.773, 7.464, 6.19], [3.448, 8.718, 5.145], [9.188, 4.302, 8.319], [4.612, 10.365, 13.753], [3.411, 1.947, 6.804], [3.081, 8.611, 15.837], [0.634, 7.739, 5.3], [10.319, 4.891, 11.071], [2.069, 1.305, 7.462], [2.409, 7.533, 12.27], [3.508, 6.973, 10.055], [9.854, 1.142, 14.139], [4.835, 3.98, 10.929], [8.184, 2.533, 10.469], [2.666, 6.396, 6.097], [0.243, 10.16, 8.687], [9.242, 8.482, 10.103], [3.293, 3.43, 10.426], [10.329, 4.45, 12.622], [9.349, 5.873, 6.117], [5.834, 9.659, 9.931], [2.051, 6.99, 10.818], [1.321, 8.147, 9.905], [8.902, 1.745, 8.185], [4.037, 9.068, 14.571], [9.834, 4.478, 6.83], [5.367, 5.047, 9.795], [8.886, 7.493, 11.372], [10.453, 3.462, 10.213], [1.863, 9.152, 6.986], [10.144, 7.732, 7.766], [6.03, 9.548, 5.275], [9.42, 3.087, 6.025], [0.948, 4.583, 6.979], [9.185, 1.55, 6.585], [3.348, 5.159, 8.163], [6.629, 9.501, 11.398], [7.209, 9.273, 7.611], [2.166, 7.961, 5.871], [5.424, 2.467, 10.531], [10.475, 8.606, 9.1], [7.316, 8.036, 11.58], [1.078, 0.036, 7.347], [4.611, 9.432, 7.454], [5.838, 8.989, 8.409], [5.655, 7.423, 8.797], [0.793, 0.567, 14.609], [3.706, 2.17, 16.203], [1.675, 4.278, 23.802], [0.595, 0.86, 20.181], [2.199, 4.46, 16.463], [4.114, 0.769, 23.852], [4.387, 0.916, 17.64], [8.101, 0.548, 19.731], [1.71, 2.531, 21.845], [2.556, 3.352, 14.04], [1.674, 0.778, 23.799], [6.927, 7.772, 23.803], [5.634, 0.805, 20.24], [5.552, 4.272, 22.329], [0.304, 4.275, 22.327], [8.22, 6.021, 23.427], [8.64, 2.877, 18.743], [6.902, 2.429, 19.616], [5.638, 0.642, 14.713], [1.521, 5.867, 19.731], [3.604, 7.089, 16.021], [4.117, 4.271, 23.853], [5.552, 0.77, 22.33], [9.365, 0.774, 23.855], [4.531, 4.532, 15.515], [1.712, 9.523, 21.844], [9.172, 8.093, 16.373], [9.368, 4.273, 23.852], [0.532, 4.167, 20.263], [2.876, 7.062, 18.769], [9.683, 2.526, 22.037], [2.88, 4.391, 19.102], [8.198, 6.105, 17.992], [8.218, 9.521, 23.428], [9.688, 9.526, 22.039], [4.435, 2.521, 22.039], [6.691, 9.579, 19.737], [7.298, 5.601, 13.913], [6.962, 6.024, 21.843], [9.686, 6.023, 22.033], [6.546, 7.541, 15.492], [7.996, 6.235, 15.948], [5.647, 7.797, 20.196], [9.691, 1.178, 18.681], [8.217, 2.523, 23.429], [4.437, 9.52, 22.036], [6.963, 9.517, 21.846], [6.927, 4.275, 23.799], [1.676, 7.772, 23.796], [3.639, 5.675, 17.501], [1.713, 6.02, 21.84], [8.741, 4.195, 13.985], [8.093, 8.114, 19.453], [4.437, 6.021, 22.036], [0.301, 0.776, 22.329], [3.163, 1.146, 19.131], [0.396, 9.345, 17.985], [5.503, 5.865, 18.009], [10.464, 9.684, 15.973], [1.834, 2.645, 19.653], [9.368, 7.771, 23.849], [9.101, 0.377, 16.974], [0.304, 7.772, 22.324], [5.555, 7.77, 22.329], [2.968, 6.02, 23.425], [2.967, 2.522, 23.428], [4.117, 7.77, 23.853], [6.726, 6.182, 19.487], [2.968, 9.519, 23.427], [6.96, 2.521, 21.846], [6.924, 0.772, 23.799], [9.724, 7.627, 18.412], [0.804, 6.765, 13.912], [2.216, 9.37, 19.475], [5.148, 6.332, 13.953], [7.579, 2.718, 13.028], [0.331, 5.997, 18.137], [5.936, 2.188, 17.834], [1.915, 2.23, 12.317], [5.845, 9.911, 17.902], [3.419, 9.462, 11.154], [0.483, 7.689, 20.151], [6.198, 4.29, 20.14], [7.134, 9.678, 15.946], [6.112, 2.871, 15.623], [4.851, 4.607, 12.366], [9.78, 5.625, 15.135], [9.662, 2.573, 14.859], [1.515, 8.458, 15.4], [10.152, 4.058, 17.012]]}, "structure_after_r2SCAN": {"cell_angstrom": [10.5, 10.5, 29.0], "elements": "O O O Si O Si Si Si O O O O O O Si O Si Si O O O O O O Si O Si O O Si Si Si O Si O O O Si Si O O O O O O O O Si O O O Si O Si O O O O O O Si O Si O Si O Si O Si O Si O O O O O O O Hf O O O O O O Hf Hf Hf O Hf O Hf O O Hf O O O O O O O O O O Hf O O Hf O O O O Hf O Hf Hf O O O O Hf O Hf O O Hf O O O Hf Hf O O Hf Hf Hf Hf O Hf Hf O O Hf Ca La La O O O La O Ca O O La Ca O O O O Ca", "tags": "101000111111111001111000110001010101111100111011101011100000001001110000112112112122122211111222121211211222112211112222212112211111212222212221111111111111111111", "positions_angstrom": [[2.94, 9.69, 16.767], [4.009, 0.845, 5.742], [9.785, 7.588, 12.589], [4.506, 9.771, 5.857], [3.148, 3.468, 6.209], [2.521, 4.906, 6.805], [4.486, 6.152, 9.047], [9.086, 2.977, 9.253], [5.271, 9.487, 12.418], [1.13, 5.589, 10.581], [8.968, 5.939, 10.715], [7.35, 0.359, 11.526], [7.51, 4.2, 15.686], [8.645, 10.377, 14.212], [2.841, 3.612, 15.254], [4.399, 2.02, 8.102], [7.486, 9.611, 6.048], [3.93, 2.02, 9.682], [0.453, 2.356, 17.746], [2.964, 0.83, 10.076], [9.489, 1.545, 12.289], [7.993, 0.663, 5.907], [10.472, 0.589, 6.291], [8.596, 8.468, 5.634], [7.92, 1.851, 11.758], [3.233, 0.534, 12.734], [9.773, 7.464, 6.19], [3.448, 8.718, 5.145], [9.188, 4.302, 8.319], [4.382, 10.352, 13.596], [3.411, 1.947, 6.804], [2.79, 8.598, 15.584], [0.634, 7.739, 5.3], [10.214, 4.911, 11.017], [2.069, 1.305, 7.462], [2.409, 7.307, 12.276], [3.463, 6.964, 10.008], [9.565, 1.192, 13.939], [4.705, 3.935, 10.895], [7.959, 2.665, 10.345], [2.666, 6.396, 6.097], [0.243, 10.16, 8.687], [9.216, 8.502, 10.09], [3.187, 3.405, 10.31], [10.202, 4.505, 12.566], [9.349, 5.873, 6.117], [5.74, 9.668, 9.892], [2.009, 6.905, 10.793], [1.302, 8.155, 9.951], [8.902, 1.745, 8.185], [3.783, 9.043, 14.35], [9.834, 4.478, 6.83], [5.326, 5.01, 9.798], [8.83, 7.502, 11.352], [10.347, 3.417, 10.237], [1.863, 9.152, 6.986], [10.144, 7.732, 7.766], [6.03, 9.548, 5.275], [9.42, 3.087, 6.025], [0.948, 4.583, 6.979], [9.185, 1.55, 6.585], [3.348, 5.159, 8.163], [6.522, 9.517, 11.357], [7.209, 9.273, 7.611], [2.166, 7.961, 5.871], [5.285, 2.402, 10.567], [10.464, 8.607, 9.113], [7.274, 8.095, 11.549], [1.078, 0.036, 7.347], [4.611, 9.432, 7.454], [5.838, 8.989, 8.409], [5.655, 7.423, 8.797], [0.531, 0.605, 14.299], [3.352, 2.203, 15.919], [1.392, 4.258, 23.485], [0.319, 0.836, 19.866], [1.86, 4.549, 16.125], [3.831, 0.749, 23.535], [4.098, 0.929, 17.318], [7.806, 0.527, 19.408], [1.428, 2.511, 21.528], [2.292, 3.421, 13.75], [1.391, 0.758, 23.482], [6.644, 7.752, 23.486], [5.338, 0.792, 19.92], [5.269, 4.252, 22.012], [0.021, 4.254, 22.01], [7.937, 6.001, 23.11], [8.352, 2.85, 18.449], [6.604, 2.408, 19.303], [5.334, 0.663, 14.59], [1.256, 5.862, 19.425], [3.273, 7.066, 15.74], [3.834, 4.251, 23.536], [5.269, 0.75, 22.013], [9.082, 0.754, 23.538], [4.227, 4.56, 15.294], [1.43, 9.502, 21.528], [8.878, 8.082, 16.082], [9.085, 4.253, 23.535], [0.254, 4.164, 19.932], [2.631, 7.051, 18.49], [9.4, 2.506, 21.72], [2.603, 4.366, 18.766], [7.981, 6.045, 17.764], [7.935, 9.5, 23.111], [9.405, 9.506, 21.722], [4.152, 2.5, 21.722], [6.387, 9.561, 19.436], [7.084, 5.689, 13.687], [6.679, 6.003, 21.526], [9.403, 6.003, 21.716], [6.224, 7.563, 15.305], [7.672, 6.253, 15.739], [5.366, 7.772, 19.886], [9.406, 1.148, 18.38], [7.934, 2.503, 23.112], [4.154, 9.5, 21.72], [6.68, 9.497, 21.529], [6.644, 4.255, 23.482], [1.393, 7.751, 23.479], [3.38, 5.652, 17.237], [1.43, 5.999, 21.523], [8.478, 4.241, 13.828], [7.796, 8.129, 19.095], [4.154, 6.0, 21.719], [0.018, 0.756, 22.012], [2.881, 1.147, 18.81], [0.125, 9.335, 17.656], [5.264, 5.88, 17.682], [10.177, 9.64, 15.653], [1.544, 2.629, 19.344], [9.085, 7.751, 23.532], [8.833, 0.349, 16.666], [0.021, 7.752, 22.007], [5.272, 7.75, 22.012], [2.685, 6.0, 23.108], [2.684, 2.502, 23.111], [3.834, 7.75, 23.536], [6.455, 6.161, 19.193], [2.685, 9.499, 23.11], [6.677, 2.501, 21.53], [6.641, 0.751, 23.482], [9.463, 7.631, 18.13], [0.712, 6.492, 13.926], [1.942, 9.378, 19.182], [4.844, 6.414, 13.756], [7.258, 2.76, 12.89], [0.092, 6.029, 17.83], [5.639, 2.194, 17.514], [1.612, 2.136, 12.186], [5.531, 9.911, 17.607], [3.282, 9.428, 11.019], [0.197, 7.682, 19.845], [5.906, 4.27, 19.819], [6.887, 9.689, 15.735], [5.795, 2.895, 15.298], [4.66, 4.568, 12.317], [9.491, 5.598, 15.008], [9.361, 2.587, 14.702], [1.244, 8.463, 15.106], [9.759, 4.087, 16.899]]}, "run_times": ["melt and quench of 2 cells with the learned potential PET-MAD, 64 runs (162 atoms): 2,109 to 5,651 s each on 4 vCPUs (AMD EPYC, Intel Xeon).", "r²SCAN relaxation, 128 runs (162 atoms): 99 to 1,797 s each on 16 vCPUs (AMD EPYC, Intel Xeon).", "HSE06 single point, 4 runs (162 atoms): 420 to 709 s each on 16 vCPUs (AMD EPYC)."]}